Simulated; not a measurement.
{"material": "amorphous SiO₂/largely crystalline HfO₂ with an oxide layer of 75% Tb and 25% Mg", "family": "dipole layers between amorphous silica and largely crystalline hafnia", "design": {"dopant": "Tb", "codopant": "Mg", "share": 25}, "added_cations_1e14_per_cm2": {"Mg": 1.81, "Tb": 5.44}, "method": "Learned potentials made this structure. NEP89 quenched the two films, and PET-MAD relaxed them, and then, with every mass set to 25 u, melted the middle of the stack at 5000 K, held it at 3200 K for 4.5 ps, cooled it to 1400 K in 9 ps and then to 100 K, and relaxed it. r²SCAN in our DFT code at 500 eV (PAW, Γ point, dipole correction) then relaxed it for up to 12 steps, towards 0.12 eV/Å. Atoms tagged 0 stayed where the potentials put them, and those tagged 2 moved as one body. The undoped stacks' and crystalline oxides' values were calculated beforehand in our DFT code, with the same PAW files. A threshold shift is the vacuum step of a blank, which is the same stack with a layer of HfO₂, less this stack's. The learned potential is poor for open 4f shells, so it melted Y in place of Tb, and only the DFT relaxation tells the two apart. There Tb is trivalent, with its 4f electrons held in the core, so their levels are left out of the gap.", "check_against_measurements": "This method missed its check: for six elements, differences between mean shifts were 0.32 V off, where 0.25 was allowed and predicting no change gives 0.44. That supports a large change's direction, and not its size. The other quantities are unchecked. No measured shift was compared for Tb.", "limits": "There is no silicon channel, gate metal or fixed charge, and the layer was put at the interface by hand. The potentials have no explicit long-range electrostatics. PET-MAD's energies favour large dipoles more than r²SCAN's do, so it probably exaggerates differences between layers. The slab's free faces can set its gap. The melt's height is fixed by an assumed volume for each oxide, which the added thickness mostly repeats.", "note": "This is one small glass. Its step scatters from glass to glass by 0.6 to 1.2 V, depending on the layer, so only the mean of many is a prediction. A state's shares are as our DFT code divides it among the atoms, and another division would give other shares.", "caution": "Some of these results are doubtful; see the notes after them.", "zero_of_the_shifts": "The blank only adds HfO₂ to HfO₂, which should shift nothing, yet its vacuum step lies 0.26 ± 0.05 V from that of the stack with no layer, for an unknown cause. So the zero of these shifts is unsure by about that much, and those from the blank were mostly more negative than the measured ones.", "threshold_shift_of_all_cells_V": {"mean": -0.389, "standard_error": 0.071, "cells": 128, "mean_from_the_stack_with_no_layer": -0.124}, "r2SCAN": {"vacuum_step_hafnia_less_silica_eV": -1.574, "slab_gap_eV": 4.025, "highest_filled_state_shares": {"O": 0.96, "Si": 0.03, "Hf": 0.0, "Mg": 0.0, "Tb": 0.01}, "lowest_empty_state_shares": {"O": 0.39, "Si": 0.0, "Hf": 0.58, "Mg": 0.0, "Tb": 0.02}, "threshold_shift_V": 0.191, "largest_force_left_eV_per_angstrom": 0.265, "dopants": {"Mg": {"effective_coordination_number": 3.98, "oxygen_bond_angstrom": 2.013, "share_of_its_oxygens_on_Si": 0.12, "share_of_its_oxygens_on_Hf": 0.75}, "Tb": {"effective_coordination_number": 5.19, "oxygen_bond_angstrom": 2.281, "share_of_its_oxygens_on_Si": 0.22, "share_of_its_oxygens_on_Hf": 0.74}}, "Si_O_Si_bridges": 43, "oxygens_on_one_Si": 10, "O_O_bonds": 0}, "structure_from_the_learned_potentials": {"cell_angstrom": [10.5, 10.5, 29.0], "elements": "O O O O O O O O Si O Si O O O Si O Si O O Si O Si O O Si Si Si O O O Si O O O Si O Si O O O Si O O O O O O O O Si Si Si Si O Si O O O O Si O O Si O Si O Si O O O Si Si Hf O O Hf Hf O O O O Hf O O O O O Hf O Hf O O O O Hf O O Hf O Hf O Hf O O O O O O Hf O O O O Hf Hf Hf O Hf O O Hf O O O Hf O Hf O O O Hf Hf O O Hf O Hf O O O Hf O Hf O O O O Mg O Tb O O Tb Tb Mg O O O Tb O Tb Tb O", "tags": "0010101011011011001010000001111001010101011010001010001011110011101010112121222212122121111211212112121222112222121121221121221221221121111212111111111111111111111", "positions_angstrom": [[5.346, 7.885, 5.552], [6.791, 5.822, 5.953], [7.525, 9.938, 10.44], [0.037, 2.566, 6.768], [7.078, 8.831, 14.583], [3.437, 4.273, 8.187], [6.944, 4.558, 9.547], [1.665, 0.792, 5.8], [3.898, 8.343, 11.62], [7.0, 2.02, 10.189], [1.586, 2.216, 6.562], [5.353, 3.941, 11.415], [0.301, 9.179, 10.961], [2.336, 8.826, 7.298], [7.863, 0.785, 9.594], [2.196, 3.454, 10.314], [7.77, 0.373, 6.401], [4.191, 5.452, 5.928], [8.374, 5.024, 12.51], [1.474, 7.513, 7.775], [5.991, 6.548, 13.878], [8.383, 5.905, 6.222], [7.542, 0.557, 7.996], [5.347, 9.317, 7.748], [9.937, 8.491, 6.012], [5.214, 8.133, 8.863], [2.143, 9.734, 5.937], [0.265, 4.183, 12.8], [7.65, 7.914, 12.166], [4.098, 8.484, 9.979], [10.343, 0.22, 11.185], [5.153, 6.782, 7.948], [8.458, 3.424, 8.088], [9.983, 2.107, 14.53], [2.932, 2.97, 9.002], [2.936, 9.579, 12.073], [5.375, 6.476, 6.351], [5.237, 8.669, 12.509], [8.534, 5.994, 7.847], [3.366, 6.859, 11.904], [9.028, 3.075, 6.59], [9.056, 7.69, 9.974], [9.595, 4.772, 10.17], [8.937, 9.77, 6.102], [0.153, 6.526, 11.675], [9.098, 7.178, 5.476], [3.725, 9.862, 5.496], [1.899, 6.135, 6.995], [9.47, 0.917, 10.0], [8.52, 4.809, 8.958], [7.702, 8.337, 10.602], [2.922, 4.879, 6.756], [5.168, 9.394, 6.12], [10.449, 7.977, 7.467], [10.331, 0.53, 14.089], [0.84, 8.941, 5.233], [6.517, 7.737, 9.727], [1.248, 1.0, 11.395], [9.59, 0.276, 12.662], [0.202, 3.595, 14.339], [6.382, 10.398, 5.687], [2.355, 1.893, 7.948], [0.106, 7.651, 10.476], [4.594, 2.598, 9.374], [5.95, 3.292, 10.022], [8.192, 1.866, 5.893], [2.324, 0.498, 12.512], [2.261, 3.598, 5.964], [1.294, 7.275, 9.394], [8.988, 4.465, 5.738], [9.78, 5.128, 11.789], [6.483, 8.0, 13.315], [3.916, 2.444, 23.342], [7.823, 0.835, 16.179], [2.627, 4.197, 23.712], [1.752, 4.287, 16.758], [1.25, 4.195, 22.242], [0.128, 9.446, 21.945], [7.908, 5.939, 21.751], [7.903, 9.44, 21.751], [8.406, 3.053, 17.333], [3.913, 9.444, 23.342], [1.487, 9.577, 17.432], [5.381, 5.944, 21.944], [5.067, 7.694, 23.763], [2.819, 7.526, 18.419], [2.654, 9.444, 21.759], [6.744, 5.935, 19.44], [2.793, 4.056, 18.596], [3.776, 2.639, 14.608], [6.558, 4.073, 20.153], [7.872, 7.692, 23.703], [9.415, 1.855, 19.257], [0.726, 5.793, 18.061], [1.25, 7.696, 22.244], [1.445, 0.7, 20.033], [2.622, 0.694, 23.713], [7.961, 9.348, 19.503], [1.225, 7.501, 20.176], [3.918, 5.944, 23.34], [9.111, 7.737, 19.655], [6.502, 4.195, 22.237], [4.093, 4.521, 13.748], [10.313, 7.696, 23.767], [5.069, 4.194, 23.764], [2.624, 7.697, 23.715], [4.705, 6.048, 19.283], [0.916, 4.426, 20.227], [9.161, 9.444, 23.334], [2.658, 5.948, 21.758], [0.131, 2.446, 21.946], [5.377, 9.446, 21.947], [1.731, 3.325, 14.83], [9.163, 2.445, 23.335], [6.769, 2.49, 16.186], [9.672, 1.38, 17.262], [5.064, 0.695, 23.766], [7.529, 2.431, 19.47], [7.871, 0.696, 23.7], [10.311, 0.695, 23.764], [10.146, 6.078, 19.799], [8.627, 5.164, 18.81], [7.874, 4.197, 23.712], [6.492, 7.863, 20.074], [6.494, 0.696, 22.234], [7.905, 2.453, 21.751], [8.164, 9.22, 16.179], [0.134, 5.947, 21.951], [10.316, 4.193, 23.766], [6.901, 0.64, 20.047], [1.248, 0.695, 22.242], [9.163, 5.943, 23.337], [6.665, 6.201, 17.467], [9.236, 10.048, 18.029], [6.497, 7.696, 22.234], [3.75, 1.234, 16.136], [2.75, 5.848, 19.544], [4.177, 8.189, 16.137], [3.839, 10.13, 18.598], [2.656, 2.442, 21.76], [2.102, 9.461, 19.338], [5.378, 2.446, 21.946], [8.466, 5.358, 16.722], [5.941, 2.376, 18.02], [1.431, 0.246, 13.904], [0.922, 2.436, 17.496], [9.163, 7.308, 16.388], [3.242, 9.903, 16.451], [7.22, 4.407, 15.487], [0.948, 7.564, 16.767], [3.783, 3.906, 16.332], [2.143, 6.065, 15.796], [4.96, 8.131, 18.166], [6.474, 4.448, 13.276], [0.735, 2.519, 19.642], [6.912, 9.091, 17.756], [3.334, 1.681, 12.895], [9.914, 10.152, 15.385], [3.808, 2.084, 18.121], [10.162, 4.545, 15.574], [4.305, 6.093, 15.381], [3.248, 4.721, 11.731], [5.79, 2.495, 14.438]]}, "structure_after_r2SCAN": {"cell_angstrom": [10.5, 10.5, 29.0], "elements": "O O O O O O O O Si O Si O O O Si O Si O O Si O Si O O Si Si Si O O O Si O O O Si O Si O O O Si O O O O O O O O Si Si Si Si O Si O O O O Si O O Si O Si O Si O O O Si Si Hf O O Hf Hf O O O O Hf O O O O O Hf O Hf O O O O Hf O O Hf O Hf O Hf O O O O O O Hf O O O O Hf Hf Hf O Hf O O Hf O O O Hf O Hf O O O Hf Hf O O Hf O Hf O O O Hf O Hf O O O O Mg O Tb O O Tb Tb Mg O O O Tb O Tb Tb O", "tags": "0010101011011011001010000001111001010101011010001010001011110011101010112121222212122121111211212112121222112222121121221121221221221121111212111111111111111111111", "positions_angstrom": [[5.346, 7.885, 5.552], [6.791, 5.822, 5.953], [7.594, 9.995, 10.416], [0.037, 2.566, 6.768], [7.026, 9.037, 14.42], [3.437, 4.273, 8.187], [6.965, 4.558, 9.59], [1.665, 0.792, 5.8], [3.894, 8.442, 11.541], [6.955, 2.043, 10.183], [1.586, 2.216, 6.562], [5.163, 4.035, 11.252], [0.352, 9.276, 10.764], [2.336, 8.826, 7.298], [7.859, 0.849, 9.565], [2.181, 3.486, 10.284], [7.77, 0.373, 6.401], [4.191, 5.452, 5.928], [8.475, 5.145, 12.445], [1.474, 7.513, 7.775], [5.969, 6.752, 13.741], [8.383, 5.905, 6.222], [7.542, 0.557, 7.996], [5.347, 9.317, 7.748], [9.937, 8.491, 6.012], [5.214, 8.133, 8.863], [2.143, 9.734, 5.937], [0.378, 4.216, 12.55], [7.691, 7.982, 12.104], [4.067, 8.528, 9.91], [10.388, 0.31, 11.002], [5.153, 6.782, 7.948], [8.458, 3.424, 8.088], [10.093, 2.155, 14.309], [2.932, 2.97, 9.002], [2.933, 9.678, 11.981], [5.375, 6.476, 6.351], [5.268, 8.84, 12.324], [8.534, 5.994, 7.847], [3.347, 6.988, 11.863], [9.028, 3.075, 6.59], [9.08, 7.722, 9.921], [9.657, 4.83, 10.094], [8.937, 9.77, 6.102], [0.206, 6.627, 11.624], [9.098, 7.178, 5.476], [3.725, 9.862, 5.496], [1.899, 6.135, 6.995], [9.479, 1.033, 9.875], [8.52, 4.809, 8.958], [7.741, 8.397, 10.545], [2.922, 4.879, 6.756], [5.168, 9.394, 6.12], [10.449, 7.977, 7.467], [10.37, 0.564, 13.896], [0.84, 8.941, 5.233], [6.524, 7.781, 9.725], [1.282, 1.096, 11.253], [9.657, 0.338, 12.47], [0.293, 3.653, 14.092], [6.382, 10.398, 5.687], [2.355, 1.893, 7.948], [0.133, 7.72, 10.4], [4.581, 2.533, 9.3], [5.882, 3.299, 9.972], [8.192, 1.866, 5.893], [2.384, 0.631, 12.343], [2.261, 3.598, 5.964], [1.332, 7.26, 9.379], [8.988, 4.465, 5.738], [9.847, 5.218, 11.686], [6.476, 8.176, 13.174], [3.431, 2.864, 22.857], [8.027, 0.942, 15.895], [2.142, 4.617, 23.227], [1.764, 4.477, 16.454], [0.766, 4.616, 21.757], [-0.356, 9.866, 21.461], [7.423, 6.359, 21.267], [7.418, 9.861, 21.266], [8.621, 3.304, 16.68], [3.428, 9.864, 22.858], [1.313, 10.082, 16.965], [4.897, 6.365, 21.459], [4.582, 8.114, 23.278], [2.492, 8.028, 18.246], [2.17, 9.864, 21.275], [6.598, 6.401, 18.861], [2.658, 4.283, 18.383], [3.91, 2.821, 14.384], [6.226, 4.541, 19.637], [7.388, 8.113, 23.219], [9.197, 2.258, 18.886], [0.794, 6.126, 17.699], [0.765, 8.117, 21.759], [0.942, 1.079, 19.636], [2.137, 1.114, 23.229], [7.602, 9.68, 19.12], [0.556, 8.09, 19.684], [3.434, 6.364, 22.855], [8.34, 7.749, 19.097], [6.017, 4.616, 21.752], [4.187, 4.737, 13.672], [9.828, 8.117, 23.282], [4.584, 4.615, 23.28], [2.14, 8.117, 23.23], [4.472, 6.463, 18.474], [0.545, 4.817, 19.762], [8.676, 9.864, 22.85], [2.173, 6.368, 21.274], [-0.354, 2.867, 21.461], [4.892, 9.867, 21.462], [1.828, 3.434, 14.554], [8.678, 2.866, 22.851], [6.966, 2.609, 15.745], [9.702, 1.527, 17.077], [4.58, 1.116, 23.282], [7.334, 2.876, 19.113], [7.386, 1.117, 23.215], [9.826, 1.115, 23.279], [9.905, 6.469, 19.246], [8.448, 5.29, 18.356], [7.389, 4.618, 23.228], [5.98, 8.284, 19.616], [6.009, 1.116, 21.75], [7.42, 2.873, 21.267], [8.2, 9.287, 15.958], [-0.351, 6.367, 21.466], [9.831, 4.614, 23.281], [6.582, 1.065, 19.579], [0.763, 1.116, 21.757], [8.678, 6.363, 22.853], [6.627, 6.469, 16.87], [9.143, 10.187, 17.889], [6.012, 8.116, 21.749], [3.799, 1.397, 15.836], [2.593, 6.17, 19.094], [3.64, 8.523, 15.785], [3.54, 10.643, 18.54], [2.172, 2.862, 21.275], [1.714, 9.914, 18.933], [4.894, 2.867, 21.462], [8.463, 5.48, 16.288], [6.036, 2.687, 17.497], [1.53, 0.349, 13.796], [0.897, 2.667, 17.18], [9.257, 7.459, 16.135], [2.761, 10.319, 15.549], [7.14, 4.594, 15.113], [1.132, 7.853, 16.311], [3.773, 4.007, 16.158], [2.288, 6.19, 15.557], [4.561, 8.803, 17.778], [6.44, 4.681, 12.975], [0.624, 2.953, 19.21], [6.682, 9.454, 17.339], [3.375, 1.814, 12.711], [9.937, 10.021, 15.022], [3.87, 2.345, 17.813], [10.271, 4.723, 15.209], [4.506, 6.254, 15.402], [3.064, 4.849, 11.745], [5.885, 2.623, 14.06]]}, "notes_on_the_results": {"known_limit": "Where our DFT code holds a lanthanide's 4f shell in the core, it uses pslibrary's PAW files with an added f projector. That projector was set by agreement with VASP, so a repeat in VASP isn't wholly independent. "}, "run_times": ["melt and quench of 2 cells with the learned potential PET-MAD, 64 runs (163 atoms): 2,876 to 5,284 s each on 4 vCPUs (AMD EPYC, Intel Xeon).", "r²SCAN relaxation in our DFT code, 128 runs (163 atoms): 132 to 1,214 s each on 16 vCPUs (AMD EPYC, Intel Xeon).", "HSE06 single point in our DFT code, 4 runs (163 atoms): 536 to 1,090 s each on 16 vCPUs (AMD EPYC, Intel Xeon)."]}